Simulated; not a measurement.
{"fragment": "CCCHCC", "formula": "C5H", "covered_by": "O*, 4 in the cell, or 4.4 a nm²", "face": "CoAl(110)", "about": "Part of a network of reactions for the thermal atomic layer deposition of CoAl on itself. The slab was cut from the crystal at rev-vdW-DF2's lattice (a = 2.839 Å), and is 6.2 Å thick, with its lowest 50% of atoms held and Al and Co outermost. It's the face that NiAl and RhAl have lowest in rev-vdW-DF2, and its surface energy is 5% above that of CoAl's own lowest, (210), at the middle of the film's range of chemical potentials. In rev-vdW-DF2's tests of this slab with Cl, CO and an adatom, a finer k-mesh than the energies' moved an energy of adsorption by up to 0.02 eV (0.8%), a wider cell (where the site was the same) by 0.006 eV (0.3%), and more held layers by 0.04 eV (1.9%), where the percentages are of those energies' mean size. The clean slab has no moment in rev-vdW-DF2, but r²SCAN+rVV10 has a magnetic state that is 41 meV an atom lower, which isn't used.", "method": "Plane-wave PAW DFT in our DFT code. rev-vdW-DF2 made the structures and vibrations, from starts that learned potentials proposed, and r²SCAN+rVV10, optB88-vdW and RPBE are single points on those structures. optB88-vdW is close kin to rev-vdW-DF2, so their agreement shows little. RPBE has no dispersion, so it binds large fragments too weakly, to the slab and to each other. A star marks what is adsorbed. Energies are electronic, with no zero-point energy unless they say so. PET-MAD ran with D3 dispersion. The slab is Al32Co32, with its lowest 32 atoms held, in a cell of 0.91 nm² by 22.5 Å, with a dipole correction. Its k-mesh is 2×2 shifted for structures and 3×3 shifted for energies, which are extrapolated from a Gaussian smearing of 0.2 eV. Each energy had a search for lower electronic states. rev-vdW-DF2's also tested for a magnet, and the other methods have spin only where it found one. In a bond or a structure the slab's atoms are marked (s) and the layer's (l), and z is from the slab's highest atom under the layer alone. Atoms count as bonded within 1.22 times the sum of their covalent radii plus 0.1 Å, and hollows of different stacking aren't told apart. Wavenumbers are with the slab held still, so by the reduced mass the stretch of a bond to one of its atoms is too low, by up to about half where that atom is much the lighter. The layer is held still too, so the stretch of a heavy atom's bond to one of its light atoms can be several times too low. The layer's copies are spectators, and whatever the equation names is added to them. Every structure has that same count, which stay whole on the slab but are arranged anew, and its energy is taken against the layer alone, as its own search arranged it, which needn't be the lowest way. What is added can squeeze the spectators into the rest of a small cell, which can cost more than on a wide face at this coverage. Only a metal atom that is added, bare or in a complex, may bond to spectators, and not if one of its ligands is their like. Any other bond to one counts as another species, and so as another step. Whether such a layer would form, or last at a process's temperature, isn't tested here.", "the_layer_alone_in_rev-vdW-DF2": {"copies_by_their_bonds": {"O to 2 Al and 1 Co": 4}}, "known_errors": ["Against 9 binding energies of H, O and small molecules on Ru, Rh and Ir, derived from measurements, the mean absolute error was 0.33 eV (29% of the mean size) in rev-vdW-DF2, 0.49 (43%) in r²SCAN+rVV10, 0.33 (29%) in optB88-vdW and 0.29 (25%) in RPBE. In rev-vdW-DF2, all of them were too strong. RPBE's error is mostly that of NH₃ and two alkanes, which it binds too weakly or not at all. In rev-vdW-DF2, 7 differences between them of over 0.2 eV (0.61 on average) were 25% off, and 100% had the right sign. So rev-vdW-DF2 missed our pass mark (0.2 eV and 25%, with differences under 50% off and 85% right in sign). Trends between faces are barely tested. No measured case had a halogen, a precursor or a large ligand, or was on Mo or a compound.", "That check is of clean faces. Among spectators only two values were checked, water's binding among O on Ru and CO's barrier to burning among O on Rh (with 0.44 of a layer, against the measured 0.5), and the mean absolute error was 0.18 eV (20% of the mean size) in rev-vdW-DF2, 0.33 (37%) in r²SCAN+rVV10, 0.18 (21%) in optB88-vdW and 0.27 (30%) in RPBE. These are too few for a pass.", "A lower arrangement may exist. A fragment that is no step's reactant has seldom had such a start.", "Of 161 random states and tops on covered faces, a search twice as long from another seed found one lower by over 0.1 eV for 29 (18%), by 1.12 eV at most, and only a higher one for 25. It found one for 1 of the 2 that had none.", "In 14 random cases with no spin in the narrower cells, VASP's r²SCAN+rVV10 gave the saddles' heights over their two ends within 0.008 eV of this program's on average (1.0% of their mean size), and 0.04 eV at worst."], "search": "The learned potential PET-MAD relaxed 72 starts, and then 32 changes to the lowest. Another learned potential relaxed the lowest again. DFT relaxed 4 of the proposed structures.", "reaction": "5 CH4(g) → CCCHCC* + 9.5 H2(g)", "its_energy_eV": {"covered": {"rev-vdW-DF2": 6.85, "r²SCAN+rVV10": 7.37, "optB88-vdW": 7.0, "RPBE": 8.51, "range": "1.66 eV, 22% of their mean size (0.52 eV without RPBE)", "signs": "agree"}, "clean": {"rev-vdW-DF2": 6.93, "r²SCAN+rVV10": 7.49, "optB88-vdW": 7.05, "RPBE": 8.46}}, "rise_from_the_clean_face_eV": {"rev-vdW-DF2": -0.08, "r²SCAN+rVV10": -0.11, "optB88-vdW": -0.04, "RPBE": 0.05, "range": "0.16 eV, of values near zero (0.07 eV without RPBE)", "signs": "differ, but only by RPBE's"}, "in_rev-vdW-DF2": {"bonded": "C to 2 Al and 2 Co (×2); C to 1 Co (×2)", "bonded_on_the_clean_face": "C to 2 Al and 2 Co; C to 1 Al and 1 Co (×2); C to 1 Al and 2 Co", "bonds_to_the_slab_Å": {"C1–Co(s)": [1.89, 1.93], "C1–Al(s)": [2.37, 2.4], "C2–Co(s)": [1.93], "C5–Co(s)": [1.93], "C6–Co(s)": [1.89, 1.93], "C6–Al(s)": [2.37, 2.4]}, "own_bonds_Å": {"C1–C2": 1.36, "C2–C3": 1.41, "C3–H4": 1.09, "C3–C5": 1.41, "C5–C6": 1.36}, "bader_charge_e": -1.93, "bader_charges_e": {"C1": -0.71, "C2": -0.33, "C3": 0.08, "H4": 0.08, "C5": -0.33, "C6": -0.71}, "work_function_eV": {"the_layer_alone": 5.42, "with_it": 5.18}, "wavenumbers_cm-1": "108 244 282 342 382 409 430 444 532 555 633 770 891 972 1255 1455 1577 3043", "moment_of_the_cell_μB": {"the_layer_alone": 2.11, "with_it": 0}, "to_the_nearest_spectators_Å": ["C5–O(l) 3.03", "C2–O(l) 3.03", "C6–O(l) 3.39"], "structure_Å": "C1 0.00 0.00 0.92; C2 0.81 1.02 1.31; C3 1.56 1.96 2.04; H4 1.64 1.91 3.13; C5 2.19 2.99 1.31; C6 2.89 4.09 0.92; Al(s) -1.98 0.98 -0.03; Al(s) 1.42 -1.35 -0.41; Co(s) 0.56 1.02 -0.61; Co(s) -0.87 -1.14 -0.30; Co(s) 2.11 3.22 -0.61; Al(s) 1.31 5.63 -0.03; Al(s) 4.64 3.20 -0.41; Co(s) 3.68 5.30 -0.30; O(l) -0.12 4.86 0.71; O(l) -1.73 2.58 0.71; O(l) 1.58 7.22 0.73"}, "notes_on_the_results": {"doubts": ["The layer alone has a moment, but r²SCAN+rVV10 would make the whole slab a magnet. So that method ran without spin, and its energy includes rev-vdW-DF2's change with spin, of -0.02 eV."]}, "run_times": ["a search for a fragment's layers with the learned potential PET-MAD (80 atoms): 2,320 s on 16 vCPUs (AMD EPYC).", "anneals by molecular dynamics, and relaxations with a learned potential, and not DFT (68 atoms): 111 s on one shared H100.", "relaxations with a learned potential, and not DFT, 2 runs (68 to 74 atoms): 1 s each on one shared H100.", "rev-vdW-DF2 relaxation of a slab in our DFT code, 9 runs (68 to 74 atoms): 42 to 131 s each on 16 vCPUs (AMD EPYC, Intel Xeon).", "rev-vdW-DF2 single point on a slab in our DFT code, with a search for lower electronic states, 7 runs (68 to 74 atoms): 15 to 1,954 s each on 16 vCPUs (AMD EPYC, Intel Xeon).", "a search for a fragment's poses with the learned potential PET-MAD (70 atoms): 503 s on 16 vCPUs (AMD EPYC).", "a search for a fragment's poses among spectators with the learned potential PET-MAD (74 atoms): 791 s on 16 vCPUs (AMD EPYC).", "r²SCAN+rVV10 single point on a slab in our DFT code, with a search for lower electronic states, 3 runs (68 to 74 atoms): 81 to 101 s each on 16 vCPUs (AMD EPYC).", "optB88-vdW single point on a slab in our DFT code, with a search for lower electronic states, 3 runs (68 to 74 atoms): 30 to 302 s each on 16 vCPUs (AMD EPYC).", "RPBE single point on a slab in our DFT code, with a search for lower electronic states, 3 runs (68 to 74 atoms): 23 to 364 s each on 16 vCPUs (AMD EPYC).", "rev-vdW-DF2 force constants of an adsorbate by finite differences in our DFT code (74 atoms): 1,084 s on 16 vCPUs (Intel Xeon)."]}